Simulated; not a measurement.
{"material": "amorphous SiO₂/largely crystalline HfO₂ with an oxide layer of 75% La and 25% Lu", "family": "dipole layers between amorphous silica and largely crystalline hafnia", "design": {"dopant": "Lu", "codopant": "La", "share": 75}, "added_cations_1e14_per_cm2": {"La": 5.44, "Lu": 1.81}, "method": "Learned potentials made this structure. NEP89 quenched the two films, and PET-MAD relaxed them, and then, with every mass set to 25 u, melted the middle of the stack at 5000 K, held it at 3200 K for 4.5 ps, cooled it to 1400 K in 9 ps and then to 100 K, and relaxed it. r²SCAN at 500 eV (PAW, Γ point, dipole correction) then relaxed it for up to 12 steps, towards 0.12 eV/Å. Atoms tagged 0 stayed where the potentials put them, and those tagged 2 moved as one body. The undoped stacks' and crystalline oxides' values were calculated beforehand in the DFT code, with the same PAW files. A threshold shift is the vacuum step of a blank, which is the same stack with a layer of HfO₂, less this stack's.", "check_against_measurements": "This method missed its check: for six elements, differences between mean shifts were 0.32 V off, where 0.25 was allowed and predicting no change gives 0.44. That supports a large change's direction, and not its size. The other quantities are unchecked. No measured shift was compared for Lu.", "limits": "There is no silicon channel, gate metal or fixed charge, and the layer was put at the interface by hand. The potentials have no explicit long-range electrostatics. PET-MAD's energies favour large dipoles more than r²SCAN's do, so it probably exaggerates differences between layers. The slab's free faces can set its gap. The melt's height is fixed by an assumed volume for each oxide, which the added thickness mostly repeats.", "note": "This is one small glass. Its step scatters from glass to glass by 0.6 to 1.2 V, depending on the layer, so only the mean of many is a prediction. A state's shares are as the DFT code divides it among the atoms, and another division would give other shares.", "zero_of_the_shifts": "The blank only adds HfO₂ to HfO₂, which should shift nothing, yet its vacuum step lies 0.26 ± 0.05 V from that of the stack with no layer, for an unknown cause. So the zero of these shifts is unsure by about that much, and those from the blank were mostly more negative than the measured ones.", "threshold_shift_of_all_cells_V": {"mean": -0.518, "standard_error": 0.065, "cells": 128, "mean_from_the_stack_with_no_layer": -0.254}, "r2SCAN": {"vacuum_step_hafnia_less_silica_eV": -0.994, "slab_gap_eV": 4.306, "highest_filled_state_shares": {"O": 0.92, "Si": 0.0, "Hf": 0.04, "La": 0.01, "Lu": 0.03}, "lowest_empty_state_shares": {"O": 0.39, "Si": 0.0, "Hf": 0.6, "La": 0.0, "Lu": 0.0}, "threshold_shift_V": -0.666, "largest_force_left_eV_per_angstrom": 0.081, "dopants": {"La": {"effective_coordination_number": 5.17, "oxygen_bond_angstrom": 2.414, "share_of_its_oxygens_on_Si": 0.31, "share_of_its_oxygens_on_Hf": 0.77}, "Lu": {"effective_coordination_number": 5.12, "oxygen_bond_angstrom": 2.195, "share_of_its_oxygens_on_Si": 0.2, "share_of_its_oxygens_on_Hf": 0.7}}, "Si_O_Si_bridges": 44, "oxygens_on_one_Si": 8, "O_O_bonds": 0}, "structure_from_the_learned_potentials": {"cell_angstrom": [10.5, 10.5, 29.0], "elements": "O O O O O O Si O O O O Si O Si O O O O O O Si Si O O O Si O O Si Si O O Si O O O Si Si O O O Si O Si O Si O O O O O Si Si Si O O Si Si O Si O Si O Si O O O Si O O O Si O Hf Hf O O Hf O Hf Hf O O Hf O O Hf O O O O O Hf Hf Hf O O O O O O Hf O Hf O O O Hf O Hf O Hf Hf Hf O O Hf O O O O O O Hf O O O O O O O O Hf O O O Hf Hf O O Hf Hf O O La La O O La O O La O O O O O O O Lu O La La Lu", "tags": "01110010100100101010101110010100001011001011010001100111001001001101110112221122112222222111111122212222122211122111112121111222112112212122211111111111111111111111", "positions_angstrom": [[5.513, 0.102, 5.342], [9.693, 0.468, 9.506], [10.492, 6.058, 11.859], [6.385, 7.268, 10.144], [1.048, 9.253, 6.105], [4.401, 6.578, 8.23], [4.373, 3.601, 9.489], [0.268, 1.223, 5.301], [4.245, 0.384, 11.837], [9.171, 1.807, 7.287], [7.974, 6.078, 5.173], [6.983, 2.389, 13.208], [6.774, 4.021, 6.151], [9.333, 6.546, 7.914], [7.97, 9.397, 10.722], [2.059, 8.61, 8.419], [10.291, 8.551, 10.746], [5.366, 3.629, 8.233], [9.372, 6.468, 9.504], [2.837, 3.448, 8.792], [5.185, 7.658, 9.158], [8.251, 4.642, 5.951], [4.554, 4.722, 10.694], [8.264, 7.127, 11.855], [4.974, 5.811, 13.222], [6.03, 10.327, 8.356], [4.247, 4.987, 6.188], [6.104, 0.146, 9.886], [10.263, 1.562, 8.439], [2.439, 8.336, 9.95], [8.074, 7.434, 7.36], [4.642, 2.486, 5.934], [9.298, 1.867, 5.667], [9.106, 3.44, 5.229], [9.848, 0.329, 12.119], [2.879, 0.58, 5.841], [5.509, 1.06, 11.034], [1.546, 5.802, 11.538], [4.71, 0.629, 7.815], [7.489, 8.835, 5.246], [8.423, 6.434, 15.969], [4.408, 0.924, 6.225], [1.935, 6.858, 10.358], [2.593, 0.492, 11.607], [7.22, 0.104, 7.302], [4.89, 4.468, 12.319], [5.75, 8.758, 8.119], [9.016, 5.047, 7.34], [2.831, 7.26, 6.285], [2.067, 1.706, 10.682], [2.143, 9.562, 10.981], [1.318, 0.357, 6.221], [1.547, 7.996, 7.012], [1.689, 3.093, 9.914], [2.377, 6.168, 12.846], [1.619, 4.259, 11.03], [7.268, 7.373, 5.926], [4.265, 6.544, 6.608], [9.102, 4.84, 20.319], [5.257, 3.793, 6.62], [1.049, 0.831, 7.758], [7.125, 8.15, 11.331], [5.643, 7.14, 5.966], [7.098, 10.354, 5.69], [4.796, 2.308, 10.348], [4.057, 8.27, 10.163], [0.276, 7.023, 7.294], [9.473, 10.004, 10.805], [3.702, 3.603, 13.053], [0.258, 2.904, 9.198], [8.124, 0.929, 5.029], [9.614, 7.077, 10.982], [4.033, 2.263, 19.043], [0.376, 1.876, 23.541], [0.377, 7.131, 23.539], [5.629, 3.03, 23.962], [9.746, 0.486, 15.598], [5.53, 3.553, 18.651], [9.13, 8.281, 23.964], [9.127, 9.716, 22.435], [0.284, 0.456, 19.818], [9.087, 9.932, 20.357], [2.122, 8.279, 23.965], [7.376, 7.133, 23.544], [7.376, 0.627, 21.954], [3.876, 0.627, 21.952], [2.127, 4.466, 22.442], [5.627, 8.281, 23.971], [9.127, 5.839, 23.912], [5.538, 4.742, 20.368], [7.603, 0.263, 17.754], [1.929, 7.171, 20.11], [4.275, 8.595, 16.553], [0.932, 0.286, 16.647], [7.525, 0.588, 19.73], [5.51, 7.316, 19.933], [7.38, 3.353, 22.147], [3.877, 5.878, 21.957], [0.38, 5.87, 21.959], [6.133, 7.856, 16.759], [0.378, 3.344, 22.15], [3.876, 7.129, 23.543], [5.624, 0.589, 23.909], [2.126, 9.714, 22.434], [5.719, 10.24, 20.227], [0.376, 8.594, 22.141], [2.129, 5.837, 23.913], [5.628, 4.47, 22.438], [2.147, 9.934, 20.127], [3.946, 0.373, 19.572], [1.809, 1.757, 15.648], [5.626, 9.718, 22.44], [9.13, 4.468, 22.441], [7.16, 6.295, 19.953], [4.14, 4.979, 18.175], [1.359, 1.381, 18.322], [3.12, 5.141, 14.54], [7.047, 2.515, 19.508], [2.125, 3.026, 23.97], [9.419, 1.862, 19.566], [3.877, 3.352, 22.153], [0.426, 6.8, 17.935], [2.133, 4.637, 20.225], [3.864, 6.214, 19.785], [3.885, 3.754, 15.719], [9.126, 0.586, 23.907], [3.878, 8.601, 22.154], [0.376, 0.62, 21.956], [7.218, 5.032, 18.35], [4.139, 10.234, 17.769], [7.376, 5.88, 21.959], [6.327, 3.747, 12.604], [1.65, 8.275, 18.431], [9.127, 3.029, 23.967], [5.625, 5.839, 23.912], [1.354, 4.819, 15.426], [7.377, 1.883, 23.537], [0.502, 5.714, 19.828], [7.376, 8.601, 22.153], [2.125, 0.584, 23.906], [3.876, 1.879, 23.538], [8.748, 3.551, 18.731], [0.063, 9.65, 18.238], [9.01, 3.369, 16.725], [2.329, 3.438, 17.536], [3.912, 1.53, 14.583], [6.771, 1.347, 11.973], [3.475, 7.536, 18.153], [0.052, 1.726, 13.682], [6.123, 8.613, 12.455], [3.91, 6.836, 15.342], [8.397, 8.459, 17.278], [2.108, 0.663, 13.113], [1.995, 9.096, 16.526], [0.179, 4.315, 18.341], [8.443, 2.633, 13.829], [6.279, 3.12, 16.868], [8.516, 7.46, 19.223], [4.301, 9.641, 14.832], [7.736, 1.75, 16.081], [6.232, 1.706, 14.475], [4.113, 8.126, 13.112], [6.281, 5.622, 16.035], [10.106, 5.295, 16.432]]}, "structure_after_r2SCAN": {"cell_angstrom": [10.5, 10.5, 29.0], "elements": "O O O O O O Si O O O O Si O Si O O O O O O Si Si O O O Si O O Si Si O O Si O O O Si Si O O O Si O Si O Si O O O O O Si Si Si O O Si Si O Si O Si O Si O O O Si O O O Si O Hf Hf O O Hf O Hf Hf O O Hf O O Hf O O O O O Hf Hf Hf O O O O O O Hf O Hf O O O Hf O Hf O Hf Hf Hf O O Hf O O O O O O Hf O O O O O O O O Hf O O O Hf Hf O O Hf Hf O O La La O O La O O La O O O O O O O Lu O La La Lu", "tags": "01110010100100101010101110010100001011001011010001100111001001001101110112221122112222222111111122212222122211122111112121111222112112212122211111111111111111111111", "positions_angstrom": [[5.513, 0.102, 5.342], [9.68, 0.469, 9.493], [10.469, 6.057, 11.821], [6.337, 7.23, 10.161], [1.048, 9.253, 6.105], [4.401, 6.578, 8.23], [4.362, 3.63, 9.492], [0.268, 1.223, 5.301], [4.17, 0.393, 11.802], [9.171, 1.807, 7.287], [7.974, 6.078, 5.173], [6.836, 2.458, 13.187], [6.774, 4.021, 6.151], [9.333, 6.546, 7.914], [7.924, 9.332, 10.596], [2.059, 8.61, 8.419], [10.261, 8.541, 10.716], [5.366, 3.629, 8.233], [9.33, 6.454, 9.5], [2.837, 3.448, 8.792], [5.167, 7.663, 9.162], [8.251, 4.642, 5.951], [4.482, 4.772, 10.688], [8.239, 7.142, 11.87], [4.926, 5.875, 13.26], [6.03, 10.327, 8.356], [4.247, 4.987, 6.188], [6.074, 0.173, 9.884], [10.263, 1.562, 8.439], [2.417, 8.336, 9.952], [8.074, 7.434, 7.36], [4.642, 2.486, 5.934], [9.298, 1.867, 5.667], [9.106, 3.44, 5.229], [9.704, 0.262, 12.099], [2.879, 0.58, 5.841], [5.451, 1.073, 11.03], [1.519, 5.807, 11.482], [4.71, 0.629, 7.815], [7.489, 8.835, 5.246], [8.217, 6.698, 15.904], [4.408, 0.924, 6.225], [1.911, 6.844, 10.293], [2.526, 0.509, 11.576], [7.22, 0.104, 7.302], [4.794, 4.548, 12.329], [5.75, 8.758, 8.119], [9.016, 5.047, 7.34], [2.831, 7.26, 6.285], [2.025, 1.671, 10.583], [2.105, 9.535, 11.016], [1.318, 0.357, 6.221], [1.547, 7.996, 7.012], [1.672, 3.096, 9.884], [2.345, 6.209, 12.78], [1.592, 4.256, 11.002], [7.268, 7.373, 5.926], [4.265, 6.544, 6.608], [8.778, 5.106, 20.282], [5.257, 3.793, 6.62], [1.049, 0.831, 7.758], [7.085, 8.137, 11.321], [5.643, 7.14, 5.966], [7.098, 10.354, 5.69], [4.77, 2.342, 10.358], [4.037, 8.292, 10.155], [0.276, 7.023, 7.294], [9.408, 9.969, 10.753], [3.603, 3.698, 13.066], [0.237, 2.925, 9.166], [8.124, 0.929, 5.029], [9.572, 7.077, 10.97], [3.778, 2.454, 18.961], [0.046, 2.148, 23.519], [0.046, 7.403, 23.517], [5.298, 3.301, 23.94], [9.452, 0.615, 15.636], [5.241, 3.79, 18.605], [8.8, 8.552, 23.942], [8.797, 9.988, 22.413], [-0.038, 0.701, 19.805], [8.761, 10.213, 20.342], [1.791, 8.55, 23.943], [7.046, 7.404, 23.522], [7.045, 0.898, 21.932], [3.545, 0.898, 21.93], [1.796, 4.737, 22.42], [5.296, 8.552, 23.949], [8.796, 6.11, 23.89], [5.214, 4.983, 20.334], [7.287, 0.516, 17.732], [1.618, 7.404, 20.11], [4.002, 8.713, 16.547], [0.65, 0.47, 16.666], [7.203, 0.862, 19.707], [5.151, 7.556, 19.908], [7.049, 3.625, 22.126], [3.546, 6.15, 21.935], [0.049, 6.141, 21.937], [5.863, 8.025, 16.742], [0.048, 3.615, 22.128], [3.545, 7.4, 23.521], [5.293, 0.86, 23.887], [1.795, 9.985, 22.412], [5.402, 10.509, 20.206], [0.046, 8.865, 22.119], [1.799, 6.108, 23.892], [5.298, 4.741, 22.416], [1.824, 10.161, 20.121], [3.627, 0.593, 19.545], [1.512, 1.881, 15.576], [5.296, 9.989, 22.418], [8.8, 4.739, 22.419], [6.819, 6.566, 19.922], [3.81, 5.159, 18.154], [1.099, 1.585, 18.312], [2.945, 5.245, 14.551], [6.757, 2.792, 19.512], [1.794, 3.297, 23.948], [9.123, 2.11, 19.464], [3.546, 3.623, 22.131], [0.087, 7.052, 17.946], [1.814, 4.866, 20.214], [3.542, 6.411, 19.76], [3.609, 3.826, 15.741], [8.795, 0.858, 23.886], [3.547, 8.872, 22.132], [0.045, 0.891, 21.934], [6.902, 5.29, 18.316], [3.832, 10.353, 17.779], [7.045, 6.151, 21.938], [6.227, 3.801, 12.525], [1.352, 8.498, 18.442], [8.796, 3.3, 23.945], [5.294, 6.11, 23.89], [1.171, 5.064, 15.429], [7.046, 2.154, 23.515], [0.191, 5.95, 19.813], [7.045, 8.872, 22.131], [1.795, 0.856, 23.884], [3.545, 2.15, 23.516], [8.439, 3.822, 18.692], [-0.24, 9.872, 18.248], [8.743, 3.657, 16.675], [2.038, 3.632, 17.534], [3.696, 1.638, 14.622], [6.691, 1.357, 12.0], [3.126, 7.667, 18.097], [-0.156, 1.691, 13.648], [6.11, 8.656, 12.447], [3.715, 6.962, 15.301], [8.117, 8.738, 17.213], [1.996, 0.777, 13.049], [1.696, 9.294, 16.512], [-0.113, 4.559, 18.329], [8.286, 2.717, 13.822], [6.057, 3.344, 16.848], [8.123, 7.766, 19.182], [4.075, 9.739, 14.811], [7.526, 1.976, 16.068], [6.03, 1.856, 14.458], [4.063, 8.204, 13.096], [6.137, 5.816, 15.948], [9.888, 5.548, 16.405]]}, "run_times": ["melt and quench of 2 cells with the learned potential PET-MAD, 64 runs (164 atoms): 2,238 to 6,788 s each on 4 vCPUs (AMD EPYC, Intel Xeon).", "r²SCAN relaxation, 128 runs (164 atoms): 142 to 1,430 s each on 16 vCPUs (AMD EPYC, Intel Xeon).", "HSE06 single point, 4 runs (164 atoms): 454 to 847 s each on 16 vCPUs (AMD EPYC, Intel Xeon)."]}